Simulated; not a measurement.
{"material": "P6/mmm TaB₂(10-11) on C2/m TaAs₂(10-1)", "family": "joints between two conductors", "design": {"substrate": "TaAs2", "film": "TaB2", "fit": 1}, "method": "One abrupt interface between two stoichiometric slabs in vacuum, at 0 K, with the film strained to the substrate. Indices are on the axes of each space group's standard setting. Each crystal was relaxed beforehand in r²SCAN+rVV10 in VASP. The learned potential PET-MAD ranked its faces and endings, and with D3 chose the arrangement, and but for magnetic metals and some other magnets set the film's thinning and inner displacements and each slab's far face, which DFT holds as they are. r²SCAN+rVV10 in our DFT code (PAW, 480 eV, dipole correction) relaxed up to 6 Å on each side of the interface, and the same atoms of each slab alone, for up to three pairs of endings. The values are those of the pair with the highest work of separation less the cost of its two cuts, which is the potential's less what the bare slabs gain in DFT.", "check_against_measurements": {"summary": "The works were compared with published values for 30 pairs. The 6 pairs of solid elements, whose values rest on estimated surface energies, were 0.27 J/m² off (root mean square), but the 24 of a metal on a carbide, nitride or boride, mostly measured as liquid drops and then raised by 28% (the median by which the solid metals' calculated surface energies exceed their liquids' measured surface tensions), were 1.3 J/m² too high on average, and their differences hardly beat predicting none (1.15 against 1.26 J/m²). The work functions of 41 faces, nearly all of elements, were 0.31 eV off, and 0.11 eV too low on average. Works between other compounds, and the distance, are unchecked. About a fifth of the library was added after this comparison: most of its magnets, ordered alloys and semimetals, every crystal of over 24 atoms, and those with Pr, Nd or a noble gas.", "properties": {"work of separation": {"bar": "missed, with an error in a change of 1.18 J/m², against a bar of 0.45 and 1.44 for predicting no change", "least_change_taken_as_resolved": "1.45 J/m²"}, "contact potential": {"bar": "missed, with an error in a change of 0.41 eV, against a bar of 0.30 and 0.82 for predicting no change", "least_change_taken_as_resolved": "0.45 eV"}}}, "warnings": ["Nothing tests how far the two crystals would react in time, or whether this interface could be grown. Other faces, endings or oxygen contents can give very different values."], "caution": "Some of these results are doubtful; see the notes after them.", "substrate": {"formula": "TaAs2", "space_group": "C2/m", "lattice_lengths_A": [9.348, 3.406, 7.78], "face": "(10-1)", "cells_in_the_ending": 1, "outer_planes_before_relaxing": "As, As at 0.6 Å, Ta at 1.2 Å, Ta at 1.7 Å", "on_the_relaxed_bare_face": "each element's outermost atom lies at a depth of 0.0 Å for As and 1.2 Å for Ta", "bare_work_function_eV": 5.06}, "film": {"formula": "TaB2", "space_group": "P6/mmm", "lattice_lengths_A": [3.082, 3.082, 3.31], "face": "(10-11)", "cells_in_the_ending": 1, "outer_planes_before_relaxing": "B, Ta at 0.3 Å, B at 0.7 Å, B at 2.1 Å", "on_the_relaxed_bare_face": "each element's outermost atom lies at a depth of 0.0 Å for B and 0.4 Å for Ta", "note": "The lattice lengths are the unstrained crystal's, and the bare levels the strained film's.", "bare_work_function_eV": 4.49}, "fit": "9 cells of TaB₂(10-11) on 4 of TaAs₂(10-1), with [1-210] along [111], in 118.5 Å² and 258 atoms; the film is strained by +1.7% and −1.2% in the plane and +0.0% along its normal", "values": {"work_of_separation_J_per_m2": 1.38, "shortest_distance_across_A": 2.07, "contact_potential_eV": -0.57}, "standard_errors": {}, "definitions": {"work_of_separation_J_per_m2": "The energy to part the interface into two relaxed slabs, with the film still strained.", "shortest_distance_across_A": "The shortest distance between an atom of the substrate and one of the film.", "contact_potential_eV": "The film's work function less the substrate's, on the bare faces that join."}, "search": ["the learned potential PET-MAD, with D3's dispersion, relaxed 32 placings, and has a work of separation of 1.96 J/m² for this one", "TaAs₂ ends, before relaxing and in one cell of its face, in As, As at 0.6 Å, Ta at 1.2 Å, Ta at 1.7 Å", "TaB₂ ends, before relaxing and in one cell of its face, in B, Ta at 0.3 Å, B at 0.7 Å, B at 2.1 Å"], "other_endings": [], "bonding": "shortest distance across 2.07 Å (B–As, the film's atom first); contacts within 1.17 times their covalent radii and 0.7 Å of both atoms' shortest: B–As 3.4 per nm² at 2.07–2.24 Å, Ta–As 6.7 per nm² at 2.60–2.82 Å, B–Ta 1.7 per nm² at 2.62–2.63 Å, Ta–Ta 1.7 per nm² at 3.34–3.36 Å", "structure": {"cell_A": [[3.406, 8.699, 0.0], [-10.218, 8.699, 0.0], [0.0, 0.0, 40.32]], "symbols": "As As Ta Ta As As As As Ta Ta As As As As Ta Ta As As As As Ta Ta As As As As Ta Ta As As As As Ta Ta As As As As Ta Ta As As As As Ta Ta As As As As Ta Ta As As As As Ta Ta As As As As Ta Ta As As As As Ta Ta As As As As Ta Ta As As As As Ta Ta As As As As Ta Ta As As As As Ta Ta As As B Ta B B Ta B B Ta B B Ta B B Ta B B Ta B B Ta B B Ta B B Ta B B Ta B B Ta B B Ta B B Ta B B Ta B B Ta B B Ta B B Ta B B Ta B B Ta B B Ta B B Ta B B Ta B B Ta B B Ta B B Ta B B Ta B B Ta B B Ta B B Ta B B Ta B B Ta B B Ta B B Ta B B Ta B B Ta B B Ta B B Ta B B Ta B B Ta B B Ta B B Ta B B Ta B B Ta B B Ta B B Ta B B Ta B B Ta B B Ta B B Ta B B Ta B B Ta B B Ta B B Ta B B Ta B", "substrate_atoms": 96, "positions_from_the_learned_potential_A": [[-6.81, 8.26, 7.05], [-3.41, 11.89, 7.52], [-5.12, 10.03, 8.22], [-5.11, 15.81, 8.76], [-3.4, 13.76, 9.09], [-3.41, 8.79, 9.95], [-5.11, 11.24, 10.58], [-5.11, 14.95, 11.25], [-3.41, 12.98, 11.74], [-6.81, 10.03, 12.32], [-8.52, 8.06, 12.86], [-5.11, 11.76, 13.5], [-3.41, 14.19, 14.21], [-3.41, 9.2, 14.86], [-5.11, 15.93, 15.39], [-5.1, 13.0, 15.95], [-3.4, 11.01, 16.41], [-6.81, 6.02, 17.16], [-8.48, 8.47, 17.74], [-5.08, 12.2, 18.51], [-3.5, 10.13, 18.86], [-6.68, 16.08, 19.61], [-5.16, 14.01, 20.12], [-5.22, 9.12, 20.55], [-3.41, 8.26, 7.05], [-3.41, 3.19, 7.52], [-1.71, 10.03, 8.22], [-5.11, 7.11, 8.76], [-3.4, 5.06, 9.09], [-0.0, 8.79, 9.95], [-1.7, 11.24, 10.58], [-5.11, 6.25, 11.25], [-3.41, 4.28, 11.74], [-3.41, 10.03, 12.32], [-5.11, 8.06, 12.86], [-1.7, 11.76, 13.5], [-3.41, 5.5, 14.21], [0.0, 9.2, 14.86], [-5.11, 7.23, 15.39], [-1.71, 12.99, 15.97], [-0.01, 11.02, 16.43], [-3.41, 6.01, 17.22], [-5.12, 8.33, 17.81], [-1.75, 12.14, 18.51], [-0.0, 10.17, 18.91], [-6.92, 7.28, 19.64], [-5.21, 5.2, 20.17], [-1.79, 9.45, 20.63], [-6.81, 16.96, 7.05], [-6.82, 11.89, 7.52], [-8.52, 10.03, 8.22], [1.7, 7.11, 8.76], [-6.81, 13.76, 9.09], [-6.82, 8.79, 9.95], [-8.52, 11.24, 10.58], [1.7, 6.25, 11.25], [-6.81, 12.98, 11.74], [0.0, 1.33, 12.32], [1.7, 8.06, 12.86], [-8.52, 11.76, 13.5], [-6.81, 14.19, 14.21], [-6.81, 9.2, 14.86], [1.7, 7.23, 15.39], [-8.51, 13.02, 15.96], [-6.81, 11.05, 16.33], [-6.79, 14.76, 17.15], [1.71, 8.43, 17.81], [-8.46, 12.25, 18.53], [-6.76, 10.22, 18.74], [0.02, 7.28, 19.77], [1.82, 5.42, 20.09], [-8.42, 9.41, 20.47], [-0.0, 8.26, 7.05], [-0.0, 3.19, 7.52], [1.7, 10.03, 8.22], [-1.71, 7.11, 8.76], [0.0, 5.06, 9.09], [-0.0, 0.09, 9.95], [-1.7, 2.55, 10.58], [-1.71, 6.25, 11.25], [-0.0, 4.28, 11.74], [0.0, 10.03, 12.32], [-1.7, 8.06, 12.86], [-1.7, 3.06, 13.5], [0.0, 5.5, 14.21], [-0.0, 0.5, 14.86], [-1.7, 7.23, 15.39], [-1.72, 4.31, 15.98], [-0.0, 2.36, 16.37], [-0.0, 6.05, 17.19], [-1.73, 8.35, 17.89], [-1.73, 3.49, 18.56], [0.05, 1.57, 18.81], [-3.43, 7.17, 19.82], [-1.61, 5.22, 20.28], [1.82, 9.24, 20.51], [-2.51, 13.13, 33.27], [-7.02, 6.48, 32.86], [-4.74, 5.65, 33.02], [-3.71, 5.28, 31.23], [-2.57, 13.15, 30.87], [-3.73, 3.63, 30.55], [-6.06, 6.14, 29.17], [-3.81, 5.32, 28.82], [-2.69, 13.2, 28.48], [-1.65, 12.82, 27.09], [-6.21, 6.2, 26.74], [-3.96, 5.38, 26.4], [-4.03, 13.7, 25.0], [-1.77, 12.89, 24.65], [-6.33, 6.26, 24.32], [-5.27, 5.91, 22.89], [-4.19, 13.79, 22.6], [-1.9, 12.99, 22.11], [0.9, 10.23, 33.27], [-3.61, 3.58, 32.86], [-1.33, 2.75, 33.02], [-0.31, 2.38, 31.23], [0.83, 10.25, 30.87], [-0.32, 0.73, 30.55], [-2.65, 3.24, 29.17], [-0.4, 2.42, 28.82], [0.71, 10.3, 28.48], [1.76, 9.92, 27.09], [-2.8, 3.31, 26.75], [-0.56, 2.48, 26.41], [-0.62, 10.81, 25.04], [1.62, 9.99, 24.69], [-2.91, 3.37, 24.32], [-1.88, 2.99, 22.79], [-0.74, 10.86, 22.71], [1.44, 10.03, 22.35], [-5.91, 16.03, 33.27], [-0.21, 0.68, 32.86], [-8.14, 8.55, 33.02], [-7.12, 8.18, 31.23], [-5.98, 16.05, 30.87], [-7.13, 6.53, 30.55], [-9.46, 9.04, 29.17], [-7.21, 8.22, 28.82], [-6.1, 16.1, 28.48], [-5.05, 15.72, 27.09], [-9.62, 9.1, 26.76], [-7.37, 8.28, 26.4], [2.77, 7.89, 25.04], [-5.2, 15.76, 24.68], [-9.76, 9.14, 24.36], [-8.72, 8.73, 22.98], [2.64, 7.92, 22.69], [-5.38, 15.85, 22.23], [-4.78, 7.33, 33.27], [-5.88, 9.38, 32.86], [-3.6, 8.55, 33.02], [-2.58, 8.18, 31.23], [-4.84, 7.35, 30.87], [-2.59, 6.53, 30.55], [-4.92, 9.04, 29.17], [-2.67, 8.22, 28.82], [-4.96, 7.4, 28.48], [-3.92, 7.02, 27.09], [-5.08, 9.1, 26.75], [-2.83, 8.29, 26.41], [-6.3, 7.9, 25.03], [-4.04, 7.08, 24.68], [-5.18, 9.16, 24.34], [-4.1, 8.78, 22.94], [-6.4, 7.97, 22.69], [-4.14, 7.15, 22.27], [-1.37, 4.43, 33.27], [-2.48, 6.48, 32.86], [-0.2, 5.65, 33.02], [0.83, 5.28, 31.23], [-1.44, 4.45, 30.87], [0.81, 3.63, 30.55], [-1.52, 6.14, 29.17], [0.73, 5.32, 28.82], [-1.56, 4.5, 28.48], [-0.51, 4.12, 27.09], [-1.67, 6.2, 26.75], [0.58, 5.38, 26.41], [-2.89, 5.0, 25.01], [-0.64, 4.18, 24.68], [-1.78, 6.24, 24.35], [-0.72, 5.86, 22.91], [-3.02, 5.09, 22.63], [-0.78, 4.25, 22.17], [-8.18, 10.23, 33.27], [0.93, 3.58, 32.86], [-7.01, 11.45, 33.02], [-5.98, 11.08, 31.23], [-8.25, 10.25, 30.87], [-6.0, 9.43, 30.55], [-8.33, 11.94, 29.17], [-6.08, 11.12, 28.82], [-8.37, 10.3, 28.48], [-7.33, 9.92, 27.09], [-8.48, 12.0, 26.75], [-6.23, 11.18, 26.4], [0.5, 2.1, 25.02], [-7.47, 9.98, 24.69], [-8.61, 12.05, 24.32], [-7.56, 11.68, 22.76], [0.38, 2.15, 22.69], [-7.64, 10.0, 22.31], [-3.64, 10.23, 33.27], [-4.75, 12.28, 32.86], [-2.47, 11.45, 33.02], [-1.44, 11.08, 31.23], [-3.71, 10.25, 30.87], [-1.46, 9.43, 30.55], [-3.79, 11.94, 29.17], [-1.54, 11.12, 28.82], [-3.83, 10.3, 28.48], [-2.78, 9.92, 27.09], [-3.94, 12.01, 26.74], [-1.69, 11.19, 26.41], [-5.16, 10.81, 25.02], [-2.9, 10.0, 24.69], [-4.04, 12.07, 24.29], [-3.01, 11.73, 22.73], [-5.29, 10.83, 22.68], [-3.04, 10.07, 22.32], [-0.24, 7.33, 33.27], [-1.34, 9.38, 32.86], [0.94, 8.55, 33.02], [1.96, 8.18, 31.23], [-0.3, 7.35, 30.87], [1.95, 6.53, 30.55], [-0.38, 9.04, 29.17], [1.87, 8.22, 28.82], [-0.42, 7.4, 28.48], [0.62, 7.02, 27.09], [-0.53, 9.11, 26.76], [1.71, 8.28, 26.41], [-1.76, 7.89, 25.05], [0.49, 7.06, 24.68], [-0.66, 9.16, 24.37], [0.37, 8.77, 22.96], [-1.87, 7.93, 22.71], [0.31, 7.14, 22.25], [-7.05, 13.13, 33.27], [2.06, 6.48, 32.86], [-5.87, 14.35, 33.02], [-4.85, 13.98, 31.23], [-7.11, 13.15, 30.87], [-4.86, 12.33, 30.55], [-7.19, 14.84, 29.17], [-4.94, 14.02, 28.82], [-7.23, 13.2, 28.48], [-6.19, 12.82, 27.09], [-7.35, 14.9, 26.75], [-5.1, 14.08, 26.4], [1.64, 4.99, 25.03], [-6.32, 12.87, 24.68], [-7.47, 14.93, 24.34], [-6.44, 14.56, 22.85], [1.52, 5.04, 22.65], [-6.42, 12.9, 22.32]], "relaxed_positions_A": [[-6.81, 8.26, 7.05], [-3.41, 11.89, 7.52], [-5.12, 10.03, 8.22], [-5.11, 15.81, 8.76], [-3.4, 13.76, 9.09], [-3.41, 8.79, 9.95], [-5.11, 11.24, 10.58], [-5.11, 14.95, 11.25], [-3.41, 12.98, 11.74], [-6.81, 10.03, 12.32], [-8.52, 8.06, 12.86], [-5.11, 11.76, 13.5], [-3.41, 14.19, 14.21], [-3.41, 9.2, 14.86], [-5.11, 15.93, 15.39], [-5.09, 12.99, 15.95], [-3.39, 11.02, 16.43], [-6.8, 6.03, 17.12], [-8.49, 8.52, 17.75], [-5.06, 12.26, 18.55], [-3.48, 10.18, 18.9], [-6.71, 16.05, 19.59], [-5.03, 14.11, 20.17], [-5.24, 9.11, 20.55], [-3.41, 8.26, 7.05], [-3.41, 3.19, 7.52], [-1.71, 10.03, 8.22], [-5.11, 7.11, 8.76], [-3.4, 5.06, 9.09], [-0.0, 8.79, 9.95], [-1.7, 11.24, 10.58], [-5.11, 6.25, 11.25], [-3.41, 4.28, 11.74], [-3.41, 10.03, 12.32], [-5.11, 8.06, 12.86], [-1.7, 11.76, 13.5], [-3.41, 5.5, 14.21], [0.0, 9.2, 14.86], [-5.11, 7.23, 15.39], [-1.7, 12.98, 15.96], [-0.01, 11.01, 16.46], [-3.43, 6.03, 17.18], [-5.08, 8.44, 17.77], [-1.73, 12.17, 18.52], [-0.02, 10.19, 18.95], [-6.8, 7.33, 19.5], [-5.21, 5.23, 20.16], [-1.78, 9.4, 20.66], [-6.81, 16.96, 7.05], [-6.82, 11.89, 7.52], [-8.52, 10.03, 8.22], [1.7, 7.11, 8.76], [-6.81, 13.76, 9.09], [-6.82, 8.79, 9.95], [-8.52, 11.24, 10.58], [1.7, 6.25, 11.25], [-6.81, 12.98, 11.74], [0.0, 1.33, 12.32], [1.7, 8.06, 12.86], [-8.52, 11.76, 13.5], [-6.81, 14.19, 14.21], [-6.81, 9.2, 14.86], [1.7, 7.23, 15.39], [-8.52, 13.0, 15.97], [-6.8, 11.05, 16.36], [-6.79, 14.75, 17.14], [1.7, 8.44, 17.82], [-8.49, 12.3, 18.59], [-6.76, 10.32, 18.8], [0.02, 7.27, 19.7], [1.8, 5.43, 20.18], [-8.42, 9.32, 20.48], [-0.0, 8.26, 7.05], [-0.0, 3.19, 7.52], [1.7, 10.03, 8.22], [-1.71, 7.11, 8.76], [0.0, 5.06, 9.09], [-0.0, 0.09, 9.95], [-1.7, 2.55, 10.58], [-1.71, 6.25, 11.25], [-0.0, 4.28, 11.74], [0.0, 10.03, 12.32], [-1.7, 8.06, 12.86], [-1.7, 3.06, 13.5], [0.0, 5.5, 14.21], [0.0, 0.5, 14.86], [-1.7, 7.23, 15.39], [-1.72, 4.29, 15.98], [-0.02, 2.35, 16.4], [-0.01, 6.04, 17.17], [-1.74, 8.4, 17.89], [-1.73, 3.5, 18.57], [0.04, 1.57, 18.86], [-3.51, 7.17, 19.78], [-1.67, 5.27, 20.26], [1.81, 9.15, 20.54], [-2.54, 13.1, 33.36], [-7.05, 6.45, 32.95], [-4.77, 5.62, 33.11], [-3.74, 5.25, 31.32], [-2.6, 13.12, 30.96], [-3.76, 3.6, 30.64], [-6.09, 6.11, 29.25], [-3.84, 5.29, 28.91], [-2.72, 13.17, 28.57], [-1.68, 12.79, 27.18], [-6.22, 6.17, 26.85], [-3.98, 5.35, 26.49], [-4.05, 13.64, 25.09], [-1.79, 12.83, 24.77], [-6.36, 6.21, 24.39], [-5.29, 5.83, 22.95], [-4.24, 13.72, 22.7], [-1.93, 12.96, 22.15], [0.87, 10.2, 33.36], [-3.64, 3.55, 32.95], [-1.36, 2.72, 33.11], [-0.34, 2.35, 31.32], [0.8, 10.22, 30.96], [-0.35, 0.7, 30.64], [-2.68, 3.21, 29.25], [-0.43, 2.39, 28.91], [0.68, 10.27, 28.57], [1.73, 9.89, 27.18], [-2.82, 3.27, 26.84], [-0.58, 2.44, 26.5], [-0.65, 10.76, 25.11], [1.59, 9.93, 24.78], [-2.94, 3.33, 24.38], [-1.89, 2.94, 22.84], [-0.76, 10.82, 22.77], [1.44, 9.97, 22.4], [-5.94, 16.0, 33.36], [-0.24, 0.65, 32.95], [-8.17, 8.52, 33.11], [-7.15, 8.15, 31.32], [-6.01, 16.02, 30.96], [-7.16, 6.5, 30.64], [-9.49, 9.01, 29.25], [-7.24, 8.19, 28.91], [-6.13, 16.07, 28.57], [-5.08, 15.69, 27.18], [-9.64, 9.06, 26.86], [-7.39, 8.24, 26.49], [2.76, 7.84, 25.12], [-5.21, 15.71, 24.8], [-9.78, 9.09, 24.44], [-8.73, 8.68, 23.04], [2.64, 7.88, 22.79], [-5.41, 15.77, 22.35], [-4.81, 7.3, 33.36], [-5.91, 9.35, 32.95], [-3.63, 8.52, 33.11], [-2.61, 8.15, 31.32], [-4.87, 7.32, 30.96], [-2.62, 6.5, 30.64], [-4.95, 9.01, 29.25], [-2.7, 8.19, 28.91], [-4.99, 7.37, 28.57], [-3.95, 6.99, 27.18], [-5.1, 9.07, 26.84], [-2.85, 8.25, 26.48], [-6.32, 7.84, 25.1], [-4.07, 7.02, 24.76], [-5.22, 9.11, 24.39], [-4.12, 8.72, 22.99], [-6.44, 7.91, 22.77], [-4.16, 7.09, 22.32], [-1.4, 4.4, 33.36], [-2.51, 6.45, 32.95], [-0.23, 5.62, 33.11], [0.8, 5.25, 31.32], [-1.47, 4.42, 30.96], [0.78, 3.6, 30.64], [-1.55, 6.11, 29.25], [0.7, 5.29, 28.91], [-1.59, 4.47, 28.57], [-0.54, 4.09, 27.18], [-1.69, 6.17, 26.84], [0.56, 5.34, 26.49], [-2.91, 4.95, 25.1], [-0.68, 4.12, 24.79], [-1.82, 6.19, 24.42], [-0.73, 5.8, 22.97], [-3.01, 5.02, 22.74], [-0.79, 4.19, 22.25], [-8.21, 10.2, 33.36], [0.9, 3.55, 32.95], [-7.04, 11.42, 33.11], [-6.01, 11.05, 31.32], [-8.28, 10.22, 30.96], [-6.03, 9.4, 30.64], [-8.36, 11.91, 29.25], [-6.11, 11.09, 28.91], [-8.4, 10.27, 28.57], [-7.36, 9.89, 27.18], [-8.5, 11.96, 26.86], [-6.25, 11.14, 26.49], [0.48, 2.05, 25.11], [-7.5, 9.92, 24.78], [-8.64, 12.0, 24.4], [-7.59, 11.61, 22.81], [0.37, 2.1, 22.78], [-7.66, 9.94, 22.36], [-3.67, 10.2, 33.36], [-4.78, 12.24, 32.95], [-2.5, 11.42, 33.11], [-1.47, 11.05, 31.32], [-3.74, 10.22, 30.96], [-1.49, 9.4, 30.64], [-3.82, 11.91, 29.25], [-1.57, 11.09, 28.91], [-3.86, 10.27, 28.57], [-2.81, 9.89, 27.18], [-3.97, 11.97, 26.84], [-1.71, 11.15, 26.49], [-5.18, 10.75, 25.08], [-2.93, 9.94, 24.79], [-4.07, 12.02, 24.37], [-3.03, 11.68, 22.76], [-5.32, 10.77, 22.72], [-3.06, 10.01, 22.39], [-0.27, 7.3, 33.36], [-1.37, 9.35, 32.95], [0.91, 8.52, 33.11], [1.93, 8.15, 31.32], [-0.33, 7.32, 30.96], [1.92, 6.5, 30.64], [-0.41, 9.01, 29.25], [1.84, 8.19, 28.91], [-0.45, 7.37, 28.57], [0.59, 6.99, 27.18], [-0.57, 9.07, 26.84], [1.69, 8.24, 26.49], [-1.79, 7.85, 25.11], [0.46, 7.01, 24.76], [-0.69, 9.12, 24.42], [0.36, 8.71, 23.03], [-1.88, 7.88, 22.76], [0.3, 7.09, 22.3], [-7.08, 13.1, 33.36], [2.03, 6.45, 32.95], [-5.9, 14.32, 33.11], [-4.88, 13.95, 31.32], [-7.14, 13.12, 30.96], [-4.89, 12.3, 30.64], [-7.22, 14.81, 29.25], [-4.97, 13.99, 28.91], [-7.26, 13.17, 28.57], [-6.22, 12.79, 27.18], [-7.38, 14.86, 26.86], [-5.11, 14.03, 26.49], [1.62, 4.93, 25.12], [-6.34, 12.82, 24.8], [-7.51, 14.89, 24.42], [-6.47, 14.49, 22.94], [1.52, 4.98, 22.75], [-6.46, 12.84, 22.42]], "largest_force_eV_per_A": 0.053}, "notes_on_the_results": {"warnings": ["TaAs₂ has few states at its Fermi level, which its faces, strain or doping can therefore move, and it's calculated without spin–orbit coupling."]}, "run_times": ["structure search with the learned potential PET-MAD and D3 (258 atoms): 343 s on 16 vCPUs (Intel Xeon).", "r²SCAN+rVV10 relaxation of a slab in our DFT code, 3 runs (96 to 258 atoms): 244 to 2,299 s each on 16 vCPUs (Intel Xeon).", "r²SCAN+rVV10 single point of a slab in our DFT code (258 atoms): 1,003 s on 60 vCPUs (Intel Xeon).", "r²SCAN+rVV10 single point of a slab in our DFT code, 2 runs (96 to 162 atoms): 529 to 586 s each on 16 vCPUs (Intel Xeon)."]}